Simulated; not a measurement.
{"formula": "Cs2Ce2VSe6", "space_group": "C2/m", "property": "magnetic ground state among collinear orders", "method": {"name": "r²SCAN+rVV10", "program": "dft", "known_error": "On compounds of Ce, Yb and the actinides in our tests, it told rightly whether a magnet has a net moment or is an antiferromagnet in 29 of 41, and gave moments to 30 of 43 that have no magnetic order. Its competing phases and elements may have used any of our builds. Put on one zero, their energies agreed within 0.13 meV per atom in nine of ten, but about one magnetic run in fifty ended in another state."}, "notes": ["The moments are spins alone, and a site's is that within a sphere whose radius is about 0.4 of its atom's shortest bond.", "A label such as Se1 counts that element's sites, in the structure's order.", "r²SCAN leaves the 4f electron of trivalent Ce at the Fermi level, which can make an insulator a metal. A partly filled 4f shell has several states in r²SCAN, and a calculation can end in one that is up to 0.1 eV per atom above the lowest.", "Beside the open 4f shell of trivalent Ce, Eu or Yb, the gap in r²SCAN+rVV10 usually opens at the 4f levels, and was 4 to 8 times too narrow in our tests on five oxides.", "The moment on Ce is the spin alone, without the orbital moment, which opposes the spin and is usually larger."], "caution": "Some of these results are doubtful; see the notes after them.", "values": {"magnetic_order": "ferromagnetic", "kind_of_order_is_decided_in_this_method": false, "net_moment_μB_per_formula_unit": 3.0, "magnetisation_T": 0.096, "site_moments_μB": {"Ce": 0.37, "V": 2.21, "Se1": -0.04, "Se2": -0.05}, "list_of_orders": [{"order": "parallel spins", "energy_meV_per_magnetic_atom": 0}, {"order": "spins opposed in none of the V–V pairs at 7.00 Å and all of the Ce–Ce pairs at 8.80 Å", "energy_meV_per_magnetic_atom": 0.2}, {"order": "spins opposed in 1/4 of the V–V pairs at 7.00 Å and 3/4 of the Ce–Ce pairs at 8.80 Å", "energy_meV_per_magnetic_atom": 12.0}, {"order": "spins opposed in all of the V–V pairs at 7.00 Å and all of the Ce–Ce pairs at 8.80 Å (0.3 μB on Ce)", "energy_meV_per_magnetic_atom": 27}]}, "structure": {"cell": {"a": 7.065, "b": 12.08, "c": 8.844, "beta": 105.96}, "sites": [["Cs", "4g", 0, 0.1708, 0], ["Ce", "4h", 0, 0.3326, 0.5], ["V", "2c", 0, 0, 0.5], ["Se", "4i", 0.2496, 0, 0.3202], ["Se", "8j", 0.2209, 0.1554, 0.6821]], "relaxed_in": "r²SCAN+rVV10", "starting_structure": "a calculated one from the Alexandria database"}, "ground_state": {"method": "r²SCAN+rVV10", "program": "dft", "energy_above_hull_meV_per_atom": 89}, "notes_on_the_results": {"notes": ["By their coarse meshes of k-points, the list's energies can be several meV off.", "The magnetic order is undecided, since the lowest states are too close to rank with confidence. One of them has opposed spins and no net moment, and the values are for another.", "This is the lowest state found from 13 collinear starts. The list's distances and energies, per V, are from rougher runs with fewer k-points, on the structure relaxed from parallel spins. With the full k-points, and relaxed only where that promised a gain, the best other state lies 0.2 meV per V higher. The list leaves out further states, from +24 up."]}}